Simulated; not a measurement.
{"formula": "Na2Te2O7", "space_group": "Imma", "property": "band gap", "method": {"name": "HSE06, without phonons or spin–orbit coupling, but for the values that name the coupling", "program": "dft", "known_error": "In our tests on 150 semiconductors to which it gave 1 to 4 eV, HSE06 missed the measured gap by 0.3 eV on average, and was up to about 1 eV too narrow in ionic ones."}, "notes": ["The change that spin–orbit coupling makes to the gap is from HSE06 made self-consistent with it.", "Coordinates of k are in the reciprocal axes of the conventional cell."], "structure": {"cell": {"a": 7.251, "b": 10.124, "c": 7.46}, "sites": [["Na", "4a", 0, 0, 0], ["Na", "4c", 0.25, 0.25, 0.25], ["Te", "4b", 0, 0, 0.5], ["Te", "4d", 0.25, 0.25, 0.75], ["O", "4e", 0, 0.25, 0.8406], ["O", "8h", 0, 0.0815, 0.2816], ["O", "16j", 0.2069, 0.1208, 0.5689]], "relaxed_in": "r²SCAN", "starting_structure": "a calculated one from the Materials Project"}, "values": {"band_gap_eV": 2.69, "gap_type": "indirect, but nearly direct", "valence_top_at": "zone-boundary point k = (0.5, 0, 0.5)", "conduction_bottom_at": "Γ", "least_direct_gap_eV": 2.7, "least_direct_gap_at": "Γ", "band_gap_with_spin_orbit_eV": 2.7, "least_direct_gap_with_spin_orbit_eV": 2.71}, "ground_state": {"method": "r²SCAN", "program": "dft", "energy_above_hull_meV_per_atom": 0, "band_gap_eV": 1.61, "band_gap_with_spin_orbit_eV": 1.62, "magnetic_order": "none"}, "run_times": {"this_property": ["HSE06 single point with band energies (22 atoms, 45 k-points, bands at 6 k-points): 51 s on 16 vCPUs (AMD EPYC).", "HSE06 single point (22 atoms, 16 k-points): 9 s on 16 vCPUs (AMD EPYC).", "HSE06+SOC single point (22 atoms, 16 k-points): 77 s on 16 vCPUs (AMD EPYC).", "Together these used 37 vCPU-minutes."]}}